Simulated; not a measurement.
{"formula": "Tl2Ba2CuO6", "space_group": "I4/mmm", "property": "magnetic ordering temperature, exchange couplings and magnons", "method": {"name": "r²SCAN linear response, with a classical Monte Carlo", "program": "The DFT code and UppASD 6.0.2", "known_error": "On insulators it came within a fifth of the measured ordering temperature for 10 of 16 in our first test, but within a quarter for only 3 of 11 in a second, where it gave 0.5 to 5 times the measured one."}, "notes": ["The spins are turned slightly, with all the electrons free to relax, and the energy is mapped on E = −Σ J e·e over pairs of unit vectors, so a positive J favours parallel spins.", "The response is on a k-mesh of 324 points, with 232 empty bands and a smearing of 0.1 eV.", "The response leaves out the U with which the crystal was relaxed.", "The Curie–Weiss temperature is much rougher than an ordering temperature, and can have the wrong sign where couplings compete.", "The values leave out spin–orbit coupling.", "The remaining notes are on the crystal's structure and ground state.", "A measured crystal that otherwise matches it is reported with a distortion to a lower symmetry, which the calculated one lacks.", "In our tests on ten oxides and oxychlorides of divalent Cu, the gap in r²SCAN with a U missed measured ones by 0.4 eV on average, and was from 1.0 too narrow to 0.4 too wide.", "r²SCAN+U can choose the wrong magnetic order, or give one to a crystal that really has none.", "Where Cu is beyond divalent, the gap and the moments can be false: r²SCAN with a U gave both to LaCuO₃, whose films are paramagnetic metals (Wang et al., arXiv:2504.07369, 2025)."], "caution": "Some of these results are doubtful; see the notes after them.", "structure": {"cell": {"a": 3.877, "c": 23.545}, "sites": [["Tl", "4e", 0, 0, 0.2021], ["Ba", "4e", 0, 0, 0.4197], ["Cu", "2a", 0, 0, 0], ["O", "4c", 0, 0.5, 0], ["O", "4e", 0, 0, 0.1179], ["O", "4e", 0, 0, 0.2885]], "relaxed_in": "r²SCAN+U (U = 3 eV on Cu)", "starting_structure": "a calculated one from the Materials Project"}, "values": {"neel_temperature_K": null}, "ground_state": {"method": "r²SCAN+U", "program": "dft", "energy_above_hull_meV_per_atom": 1, "magnetic_order": "antiferromagnetic"}, "notes_on_the_results": {"notes": ["Since this calculation closes the gap, none of the figures below is given as a value.", "In this calculation it is a metal, although the ground state has a gap, so what follows are a metal's couplings and may be far from the insulator's. Its spins are Cu 0.56 μB, with what they induce around them.", "The chief couplings in meV, each with the first atom's number of such neighbours and how their spins lie: Cu–Cu −18.8 (4 at 3.88 Å, opposed), +8.4 (4 at 5.48 Å, parallel), −7.3 (4 at 7.75 Å, parallel), −1.9 (8 at 8.67 Å, opposed). They are chosen by strength, number and nearness, and the strongest left out is Cu–Cu +3.0 (4 at 10.97 Å, parallel).", "All of one atom's couplings add up to: Cu +97.4 meV. In such a sum each counts as positive where it favours this order. The model fades them out between 7 and 14 Å, and each sum is of the faded ones, though the chief couplings are given whole. In the model, parallel spins lie 88 meV per spin above this order, with the structure held.", "In the model this order is stable against every small turn, so no spiral, canting or other order lies lower.", "In a classical Monte Carlo (UppASD) it orders at 179 K, against 377 K in mean field. In one direction its order has next to no stiffness, since its layers or chains are hardly coupled or since couplings cancel, and a lone layer or chain of such spins never quite orders. So the Monte Carlo's figure is only an estimate: the temperature at which the order spreads across the finite sample that was simulated, or across one of its layers. Whether and where the real crystal orders would depend on its anisotropy and on quantum fluctuations, which are left out. In at least one direction its spins are joined only by pairs over 10.5 Å apart, whose couplings the model mostly or wholly fades out, so the metal's own may be stronger. The Curie–Weiss temperature is −301 K.", "Magnons, by UppASD's linear spin-wave theory without anisotropy: their band is 548 meV wide, and long waves travel at 160 km/s in the fastest direction. The long waves' speed in the slowest direction couldn't be settled. The higher magnons would be broadened by the electrons' spin flips."]}, "run_times": {"this_property": ["r²SCAN single point (22 atoms, 48 k-points, spin-polarised, light settings): 46 s on 4 vCPUs (AMD EPYC).", "r²SCAN single point with exchange couplings (22 atoms, 324 k-points, spin-polarised): 13 min on 32 vCPUs (AMD EPYC).", "UppASD, classical Heisenberg Monte Carlo temperature scan with the model's ground state and spin waves (2 spins and 68 couplings per cell, supercells of some thousands of spins): 45 s on 16 vCPUs (AMD EPYC).", "Together these used 7.1 vCPU-hours."]}}